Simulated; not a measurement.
{"formula": "LiLaGe2", "space_group": "Pnma", "property": "Seebeck coefficient against doping and temperature", "of": {"carriers": "holes"}, "method": {"name": "Boltzmann equation at a constant relaxation time, on HSE06's bands with spin–orbit coupling, as our own script fitted them to its levels and r²SCAN's", "program": "The DFT code and BoltzTraP2 26.3.1", "known_error": "In our tests on five undoped semimetals at 300 K, it had the wrong sign in two, and missed the measured coefficients by 8 to 79 μV/K, while it gave another, Fe₂VAl, a false gap of about 1 eV. In later tests with the DFT code on ScAs and WSi₂, whose bands overlap by over 1 eV, it had the right signs, and missed their small coefficients by up to 7 μV/K. Our only test on a doped crystal whose bands overlap by over 0.1 eV in r²SCAN was Cu₃SbSe₄, which is really a semiconductor, and there it missed measured coefficients by up to 370 μV/K. Our checks add no k-points between the lines that a note describes, so a value can occasionally be off by several times what they show, above all where many bands cross near an edge, as in a supercell."}, "notes": ["Each mass is that of one parabolic band with as many holes and the same conductivity or Seebeck coefficient. Those are of the holes alone, and count the undoped crystal's own among them.", "The values without an axis are for grains of all orientations side by side.", "While one sign of carrier conducts, the coefficient depends on how the relaxation time changes with energy, and not on its length. The second set of values has scattering in proportion to the density of states, which in doped crystals missed measurements by more, nearly always falling short, and sometimes had the wrong sign. Among undoped semimetals it had the measured sign in CoSi, NbP, NbAs, TaAs and ScAs, but on r²SCAN's bands not in Fe₂VAl.", "Doping only moves the Fermi level in the static crystal's bands, which is crude at 10²¹ per cm³. Phonon drag and polarons are left out, and whether the crystal can be so doped or so heated isn't calculated."], "caution": "Some of these results are doubtful; see the notes after them.", "structure": {"cell": {"a": 7.907, "b": 4.012, "c": 10.915}, "sites": [["Li", "4c", 0.0064, 0.25, 0.1113], ["La", "4c", 0.3613, 0.25, 0.8662], ["Ge", "4c", 0.282, 0.25, 0.5706], ["Ge", "4c", 0.3394, 0.25, 0.1815]], "relaxed_in": "r²SCAN", "starting_structure": "a measured one from the Crystallography Open Database"}, "values": {"net_doping_per_cm3": [1e+18, 1e+19, 1e+20, 1e+21], "seebeck_coefficient_microvolt_per_K": {"300 K": [4, 4, 5, 6], "600 K": [5, 5, 6, 5], "900 K": [0, 0, 0, 1]}, "seebeck_coefficient_with_scattering_by_density_of_states_microvolt_per_K": {"300 K": [5, 5, 4, -5], "600 K": [-3, -3, -3, -3], "900 K": [-8, -8, -8, -3]}, "seebeck_coefficient_by_axis_microvolt_per_K": {"a": {"300 K": [-10, -10, -11, -7], "600 K": [-11, -11, -12, -18], "900 K": [-19, -19, -19, -28]}, "b": {"300 K": [10, 10, 11, 8], "600 K": [10, 10, 11, 11], "900 K": [4, 4, 5, 10]}, "c": {"300 K": [7, 7, 8, 13], "600 K": [12, 12, 13, 11], "900 K": [10, 10, 10, 6]}}, "conductivity_over_relaxation_time_1e18_per_ohm_m_s": {"300 K": [90, 90, 91, 98], "600 K": [91, 91, 92, 96], "900 K": [93, 93, 93, 95]}, "conductivity_over_relaxation_time_by_axis_1e18_per_ohm_m_s": {"a": {"300 K": [71, 71, 70, 61], "600 K": [69, 69, 68, 61], "900 K": [67, 67, 67, 61]}, "b": {"300 K": [150, 150, 150, 170], "600 K": [150, 150, 150, 170], "900 K": [160, 160, 160, 170]}, "c": {"300 K": [50, 50, 51, 60], "600 K": [52, 52, 52, 58], "900 K": [53, 53, 53, 56]}}, "undoped_seebeck_coefficient_microvolt_per_K": {"300 K": 4, "600 K": 5, "900 K": 0}, "undoped_seebeck_coefficient_with_scattering_by_density_of_states_microvolt_per_K": {"300 K": 5, "600 K": -3, "900 K": -8}, "undoped_seebeck_coefficient_by_axis_microvolt_per_K": {"a": {"300 K": -10, "600 K": -11, "900 K": -18}, "b": {"300 K": 10, "600 K": 10, "900 K": 4}, "c": {"300 K": 7, "600 K": 12, "900 K": 10}}, "undoped_conductivity_over_relaxation_time_1e18_per_ohm_m_s": {"300 K": 90, "600 K": 91, "900 K": 93}, "undoped_conductivity_over_relaxation_time_by_axis_1e18_per_ohm_m_s": {"a": {"300 K": 71, "600 K": 69, "900 K": 67}, "b": {"300 K": 150, "600 K": 150, "900 K": 160}, "c": {"300 K": 50, "600 K": 52, "900 K": 53}}, "undoped_carriers_of_each_sign_per_cm3": {"300 K": 7.9e+20, "600 K": 8.3e+20, "900 K": 9e+20}, "fermi_level_below_the_valence_band_top_eV": {"300 K": [0.23, 0.24, 0.24, 0.34], "600 K": [0.23, 0.23, 0.24, 0.34], "900 K": [0.23, 0.23, 0.24, 0.33]}, "conductivity_mass_in_electron_masses": {"300 K": [0.51, 0.51, 0.52, 0.6], "600 K": [0.54, 0.54, 0.55, 0.64], "900 K": [0.59, 0.59, 0.6, 0.7]}, "seebeck_mass_in_electron_masses": {"300 K": [1.0, 1.0, 1.0, 1.1], "600 K": [1.0, 1.0, 1.0, 0.89], "900 K": [0.96, 0.96, 0.95, 0.81]}, "highest_power_factor_over_relaxation_time_1e10_W_per_m_K2_s": {"300 K": 0.41, "600 K": 0.42, "900 K": null}, "doping_at_that_power_factor_per_cm3": {"300 K": 8e+20, "600 K": 5e+20, "900 K": null}, "seebeck_coefficient_at_that_power_factor_microvolt_per_K": {"300 K": 7, "600 K": 7, "900 K": null}, "overlap_of_these_bands_eV": 0.58}, "ground_state": {"method": "r²SCAN", "program": "dft", "energy_above_hull_meV_per_atom": 0, "magnetic_order": "none"}, "notes_on_the_results": {"notes": ["The bands are r²SCAN's, corrected by a fit to HSE06's own levels at 50 k-points. Near the edges the fit misses a point that is left out of it by about 8 meV, on average.", "The bands have an overlap of 0.58 eV, against an overlap of 0.50 eV in r²SCAN with spin–orbit coupling. A narrow gap or an overlap can change much with the method, and these results with it. HSE06 was made self-consistent on a thin k-mesh, which can widen a narrow gap by about 0.05 eV. HSE06 places f bands only roughly, so these results would be unreliable if the narrow f bands of La lay near a band edge, which this calculation doesn't tell.", "Within 0.3 eV of their top, the valence bands have maxima at a point near k = (0.15, 0, 0.17) (4 valleys), at a point near k = (0.15, 0.12, 0.03) (4 valleys, 0.06 eV lower), at a point near k = (0, 0.09, 0.5) (2 valleys, 0.19 eV lower), at a point near k = (0.5, 0.11, 0) (2 valleys, 0.29 eV lower) and further off at other points. Here k is in the reciprocal axes of the conventional cell. Valleys with a barrier of under 15 meV between them count as one. Where two bands cross, the interpolation can make the crossing look like a valley.", "The sums count the calculated bands' states within 1.2 eV of the band edges, with BoltzTraP2's limit on the Fermi function's argument (fd._FD_XMAX) set to 60. For the second set, our script finds the mean squared velocity at each energy in bins of 0.005 meV, on up to eight randomly shifted k-meshes.", "BoltzTraP2 interpolated the bands from 1,675 k-points that symmetry leaves distinct, and misses further points near the edges by about 4 meV. The crystal's lattice planes lie up to 10.9 Å apart, so each k-point near a band edge was put on a line of 12 across the zone, at right angles to those planes. As a check, the sums were repeated with lines of half as many, and with a Fourier series that is smoother from one line to the next, and on a coarser mesh of the interpolated bands, each time with other random shifts. That changes the given tables of Seebeck coefficients and conductivities by 3% or less, with a coefficient's size taken as at least 86 μV/K and at most 500. Any that it changes by over 5%, or doesn't give, is null, as is an axis's coefficient wherever its conductivity is. So is any mass or power factor that rests on one, or itself changes by over 10%, or whose best doping isn't settled.", "If the real crystal has a gap, even HSE06 may leave it too narrow or closed, since the structure was relaxed without one, which can move the bonds that set it.", "The undoped crystal's own electrons and holes change the coefficient by 10 μV/K or more up to 10²¹ per cm³ at 300 K, up to 10²¹ at 600 K and up to 10²¹ at 900 K, and the second set's often at heavier doping and lower temperature too. Those values hang on the overlap, and on giving electrons and holes the same relaxation time.", "The undoped values hang on the overlap, and the coefficient above all on the assumption that electrons and holes have the same relaxation time. At 600 K the two sets disagree even in its sign, so the bands alone don't settle it.", "The highest power factor is sought among the dopings of 10¹⁷ to 10²¹ per cm³ that give the coefficient the carriers' own sign, and leave the Fermi level within 0.5 eV of the overlap. At 300 and 600 K its coefficient is under 100 μV/K in size, so the carriers' own conduction of heat would leave a poor thermoelectric.", "The remaining notes are on the crystal's structure and ground state.", "Learned potentials relaxed some other structures of this formula and put them higher, and DFT didn't calculate them, so one may still be lower."]}, "run_times": {"this_property": ["r²SCAN+SOC single point with band energies, 14 runs (16 atoms, 162 k-points): from 37 s (bands at 13 k-points) to 2.9 min (bands at 84 k-points) on 16 vCPUs, summing to 22 min.", "Gaussian-process model of a hybrid's correction to the bands, 4 runs: 2 s each on 4 vCPUs (Intel Xeon), summing to 8 s.", "HSE06+SOC single point with band energies, 6 runs (16 atoms, 18 k-points, light settings): from 97 s to 4.5 min (both of those: bands at 6 k-points) on 32 vCPUs (Intel Xeon), summing to 18 min.", "r²SCAN+SOC single point with band energies, 12 runs (16 atoms, 162 k-points): from 88 s (bands at 84 k-points) to 4.2 min (bands at 83 k-points) on 16 vCPUs (Intel Xeon), summing to 35 min.", "BoltzTraP2, band interpolation and Boltzmann transport, 4 runs (16 atoms, 11 bands): from 30 s to 65 s (both of those: 1,675 irreducible k-points) on 4 vCPUs (AMD EPYC), summing to 3.1 min.", "BoltzTraP2, band interpolation and search for valleys (16 atoms, 11 bands, 676 irreducible k-points): 17 s on 4 vCPUs (AMD EPYC).", "Together these used 25 vCPU-hours."]}}